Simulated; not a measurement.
{"material": "amorphous SiO₂/largely crystalline HfO₂ with an oxide layer of 50% Sr and 50% Y", "family": "dipole layers between amorphous silica and largely crystalline hafnia", "design": {"dopant": "Sr", "codopant": "Y", "share": 50}, "added_cations_1e14_per_cm2": {"Sr": 3.63, "Y": 3.63}, "method": "Learned potentials made this structure. NEP89 quenched the two films, and PET-MAD relaxed them, and then, with every mass set to 25 u, melted the middle of the stack at 5000 K, held it at 3200 K for 4.5 ps, cooled it to 1400 K in 9 ps and then to 100 K, and relaxed it. r²SCAN at 500 eV (PAW, Γ point, dipole correction) then relaxed it for up to 12 steps, towards 0.12 eV/Å. Atoms tagged 0 stayed where the potentials put them, and those tagged 2 moved as one body. The undoped stacks' and crystalline oxides' values were calculated beforehand in the DFT code, with the same PAW files. A threshold shift is the vacuum step of a blank, which is the same stack with a layer of HfO₂, less this stack's.", "check_against_measurements": "This method missed its check: for six elements, differences between mean shifts were 0.32 V off, where 0.25 was allowed and predicting no change gives 0.44. That supports a large change's direction, and not its size. The other quantities are unchecked. Measured with Sr alone, in other stacks: the most negative of five caps of unknown dose (Kirsch et al., Applied Physics Letters, 2008), whose shifts were 0.25 to 0.6 V in size (Sivasubramani et al., VLSI Symposium 2007). Measured with Y alone, in other stacks: −0.14 V for 0.1 nm of its oxide, and −0.22 V for 0.7 nm (Zheng et al., IEEE Transactions on Electron Devices, 2022).", "limits": "There is no silicon channel, gate metal or fixed charge, and the layer was put at the interface by hand. The potentials have no explicit long-range electrostatics. PET-MAD's energies favour large dipoles more than r²SCAN's do, so it probably exaggerates differences between layers. The slab's free faces can set its gap. The melt's height is fixed by an assumed volume for each oxide, which the added thickness mostly repeats.", "note": "This is one small glass. Its step scatters from glass to glass by 0.6 to 1.2 V, depending on the layer, so only the mean of many is a prediction. A state's shares are as the DFT code divides it among the atoms, and another division would give other shares.", "zero_of_the_shifts": "The blank only adds HfO₂ to HfO₂, which should shift nothing, yet its vacuum step lies 0.26 ± 0.05 V from that of the stack with no layer, for an unknown cause. So the zero of these shifts is unsure by about that much, and those from the blank were mostly more negative than the measured ones.", "threshold_shift_of_all_cells_V": {"mean": -0.611, "standard_error": 0.078, "cells": 128, "mean_from_the_stack_with_no_layer": -0.346}, "r2SCAN": {"vacuum_step_hafnia_less_silica_eV": -1.488, "slab_gap_eV": 3.532, "highest_filled_state_shares": {"O": 0.95, "Si": 0.04, "Hf": 0.0, "Y": 0.0, "Sr": 0.01}, "lowest_empty_state_shares": {"O": 0.4, "Si": 0.0, "Hf": 0.6, "Y": 0.0, "Sr": 0.0}, "threshold_shift_V": -0.138, "largest_force_left_eV_per_angstrom": 0.11, "dopants": {"Sr": {"effective_coordination_number": 4.98, "oxygen_bond_angstrom": 2.536, "share_of_its_oxygens_on_Si": 0.67, "share_of_its_oxygens_on_Hf": 0.33}, "Y": {"effective_coordination_number": 5.02, "oxygen_bond_angstrom": 2.258, "share_of_its_oxygens_on_Si": 0.67, "share_of_its_oxygens_on_Hf": 0.39}}, "Si_O_Si_bridges": 39, "oxygens_on_one_Si": 19, "O_O_bonds": 0}, "structure_from_the_learned_potentials": {"cell_angstrom": [10.5, 10.5, 29.0], "elements": "O O O Si O Si Si Si O O O O O O Si O Si Si O O O O O O Si O Si O O Si Si Si O Si O O O Si Si O O O O O O O O Si O O O Si O Si O O O O O O Si O Si O Si O Si O Si O Si O O O O O O O Hf O O O O O O Hf Hf Hf O Hf O Hf O O Hf O O O O O O O O O O Hf O O Hf O O O O Hf O Hf Hf O O O O Hf O Hf O O Hf O O O Hf Hf O O Hf Hf Hf Hf O Hf Hf O O Hf Y Sr Y O O O O Y Sr O O O Sr O O Sr O Y", "tags": "101000111111111001111000110001010101111100111011101011100000001001110000112112112122122211111222121211211222112211112222212112211111212222212221111111111111111111", "positions_angstrom": [[6.186, 7.043, 11.379], [4.009, 0.845, 5.672], [2.416, 9.174, 11.691], [4.506, 9.771, 5.787], [3.148, 3.468, 6.14], [2.521, 4.906, 6.736], [2.969, 4.951, 9.657], [9.066, 2.938, 9.138], [3.626, 0.725, 12.692], [8.741, 5.226, 11.213], [9.647, 2.738, 12.58], [9.028, 0.388, 11.476], [1.483, 5.22, 10.109], [10.361, 8.694, 12.265], [5.338, 3.011, 12.302], [4.399, 2.02, 8.032], [7.486, 9.611, 5.979], [4.039, 2.043, 9.655], [6.282, 2.156, 13.314], [1.084, 0.987, 11.823], [7.797, 8.758, 12.433], [7.993, 0.663, 5.837], [10.472, 0.589, 6.222], [8.596, 8.468, 5.564], [6.819, 7.417, 12.83], [6.506, 5.216, 9.582], [9.773, 7.464, 6.12], [3.448, 8.718, 5.076], [9.188, 4.302, 8.25], [2.555, 0.307, 11.582], [3.411, 1.947, 6.735], [7.411, 4.502, 10.695], [0.634, 7.739, 5.231], [10.116, 1.617, 11.549], [2.069, 1.305, 7.393], [8.043, 1.878, 18.137], [3.137, 0.756, 10.118], [9.034, 9.259, 11.5], [1.25, 8.057, 11.573], [7.775, 3.044, 10.085], [2.666, 6.396, 6.028], [0.243, 10.16, 8.617], [9.006, 8.72, 9.98], [3.194, 3.376, 9.961], [7.189, 4.172, 16.161], [9.349, 5.873, 6.047], [5.833, 9.802, 9.71], [9.44, 1.055, 19.123], [0.937, 7.934, 9.984], [8.902, 1.745, 8.116], [5.217, 2.201, 10.829], [9.834, 4.478, 6.761], [4.071, 5.926, 10.427], [0.1, 3.594, 14.973], [10.301, 2.563, 10.167], [1.863, 9.152, 6.916], [10.144, 7.732, 7.697], [6.03, 9.548, 5.206], [9.42, 3.087, 5.956], [0.948, 4.583, 6.91], [9.185, 1.55, 6.515], [3.348, 5.159, 8.093], [5.563, 6.464, 9.993], [7.209, 9.273, 7.541], [2.166, 7.961, 5.802], [10.124, 4.797, 13.957], [10.331, 8.625, 9.02], [6.441, 4.263, 12.011], [1.078, 0.036, 7.278], [4.611, 9.432, 7.385], [5.838, 8.989, 8.339], [5.655, 7.423, 8.728], [10.348, 2.302, 18.424], [6.001, 6.349, 18.097], [1.69, 4.421, 23.872], [0.566, 6.366, 18.2], [0.514, 8.012, 20.243], [4.129, 0.912, 23.921], [8.79, 3.505, 17.237], [8.111, 4.434, 18.982], [1.725, 2.674, 21.915], [2.922, 1.115, 19.519], [1.689, 0.921, 23.868], [6.942, 7.916, 23.872], [9.062, 10.02, 18.607], [5.566, 4.415, 22.398], [0.318, 4.418, 22.396], [8.235, 6.164, 23.496], [0.863, 4.474, 20.298], [6.932, 2.65, 19.803], [5.621, 7.997, 13.725], [1.723, 6.356, 19.842], [5.862, 7.893, 20.266], [4.132, 4.414, 23.922], [5.566, 0.913, 22.399], [9.379, 0.917, 23.924], [8.35, 1.067, 20.364], [1.727, 9.666, 21.914], [0.398, 0.748, 20.143], [9.382, 4.416, 23.922], [2.343, 10.166, 15.104], [1.035, 9.212, 17.895], [9.698, 2.669, 22.106], [3.622, 4.868, 15.819], [8.281, 7.734, 19.476], [8.233, 9.664, 23.497], [9.703, 9.669, 22.108], [4.45, 2.664, 22.109], [7.284, 9.656, 19.804], [3.229, 6.129, 18.409], [6.976, 6.166, 21.913], [9.701, 6.166, 22.103], [3.059, 7.984, 20.096], [4.527, 7.819, 18.629], [6.017, 9.585, 18.228], [1.994, 5.293, 16.9], [8.232, 2.666, 23.499], [4.451, 9.663, 22.106], [6.978, 9.66, 21.915], [6.941, 4.418, 23.869], [1.691, 7.915, 23.866], [4.63, 0.803, 18.306], [1.727, 6.163, 21.91], [9.863, 8.056, 18.189], [4.301, 7.929, 16.567], [4.452, 6.164, 22.106], [0.315, 0.92, 22.399], [5.838, 0.82, 20.204], [3.425, 9.573, 18.223], [5.92, 4.453, 20.341], [1.937, 9.695, 19.718], [1.537, 2.684, 19.56], [9.383, 7.914, 23.918], [5.441, 2.691, 18.481], [0.318, 7.915, 22.394], [5.57, 7.913, 22.399], [2.982, 6.163, 23.494], [2.981, 2.665, 23.497], [4.131, 7.913, 23.922], [7.091, 6.07, 19.774], [2.983, 9.662, 23.496], [6.975, 2.664, 21.916], [6.938, 0.915, 23.869], [2.492, 8.814, 16.398], [0.22, 4.673, 11.707], [10.082, 7.182, 14.423], [7.852, 3.848, 13.89], [9.247, 2.722, 15.316], [1.726, 7.049, 15.713], [7.668, 6.352, 13.7], [1.48, 2.921, 14.645], [5.182, 4.405, 17.218], [6.625, 8.036, 16.005], [0.145, 4.39, 16.454], [1.452, 6.713, 12.438], [4.059, 3.632, 13.027], [5.868, 10.432, 11.896], [2.4, 3.657, 18.116], [9.01, 7.85, 16.476], [3.672, 6.058, 13.623], [4.341, 1.345, 16.477], [3.227, 1.655, 14.642]]}, "structure_after_r2SCAN": {"cell_angstrom": [10.5, 10.5, 29.0], "elements": "O O O Si O Si Si Si O O O O O O Si O Si Si O O O O O O Si O Si O O Si Si Si O Si O O O Si Si O O O O O O O O Si O O O Si O Si O O O O O O Si O Si O Si O Si O Si O Si O O O O O O O Hf O O O O O O Hf Hf Hf O Hf O Hf O O Hf O O O O O O O O O O Hf O O Hf O O O O Hf O Hf Hf O O O O Hf O Hf O O Hf O O O Hf Hf O O Hf Hf Hf Hf O Hf Hf O O Hf Y Sr Y O O O O Y Sr O O O Sr O O Sr O Y", "tags": "101000111111111001111000110001010101111100111011101011100000001001110000112112112122122211111222121211211222112211112222212112211111212222212221111111111111111111", "positions_angstrom": [[6.159, 7.052, 11.353], [4.009, 0.845, 5.672], [2.444, 9.257, 11.717], [4.506, 9.771, 5.787], [3.148, 3.468, 6.14], [2.521, 4.906, 6.736], [2.957, 4.961, 9.646], [9.078, 2.941, 9.128], [3.66, 0.874, 12.659], [8.748, 5.313, 11.088], [9.665, 2.836, 12.556], [9.058, 0.473, 11.426], [1.477, 5.278, 10.058], [10.388, 8.808, 12.208], [5.398, 3.075, 12.235], [4.399, 2.02, 8.032], [7.486, 9.611, 5.979], [4.035, 2.074, 9.643], [6.326, 2.227, 13.255], [1.104, 1.07, 11.831], [7.823, 8.842, 12.357], [7.993, 0.663, 5.837], [10.472, 0.589, 6.222], [8.596, 8.468, 5.564], [6.811, 7.543, 12.753], [6.468, 5.202, 9.528], [9.773, 7.464, 6.12], [3.448, 8.718, 5.076], [9.188, 4.302, 8.25], [2.574, 0.396, 11.596], [3.411, 1.947, 6.735], [7.432, 4.541, 10.624], [0.634, 7.739, 5.231], [10.142, 1.704, 11.542], [2.069, 1.305, 7.393], [8.091, 2.418, 17.995], [3.148, 0.784, 10.113], [9.056, 9.35, 11.436], [1.274, 8.15, 11.543], [7.79, 3.06, 10.075], [2.666, 6.396, 6.028], [0.243, 10.16, 8.617], [9.013, 8.737, 9.951], [3.16, 3.389, 9.961], [7.223, 4.552, 16.02], [9.349, 5.873, 6.047], [5.836, 9.805, 9.705], [9.487, 1.612, 18.964], [0.981, 7.992, 9.959], [8.902, 1.745, 8.116], [5.241, 2.268, 10.774], [9.834, 4.478, 6.761], [4.061, 5.926, 10.432], [0.141, 4.0, 14.868], [10.327, 2.608, 10.14], [1.863, 9.152, 6.916], [10.144, 7.732, 7.697], [6.03, 9.548, 5.206], [9.42, 3.087, 5.956], [0.948, 4.583, 6.91], [9.185, 1.55, 6.515], [3.348, 5.159, 8.093], [5.549, 6.456, 9.97], [7.209, 9.273, 7.541], [2.166, 7.961, 5.802], [10.007, 5.063, 13.797], [10.339, 8.632, 9.006], [6.484, 4.33, 11.954], [1.078, 0.036, 7.278], [4.611, 9.432, 7.385], [5.838, 8.989, 8.339], [5.655, 7.423, 8.728], [10.39, 2.873, 18.276], [6.046, 6.907, 17.901], [1.763, 5.008, 23.687], [0.597, 6.91, 18.032], [0.571, 8.584, 20.064], [4.202, 1.499, 23.737], [8.852, 4.037, 17.115], [8.162, 5.009, 18.816], [1.798, 3.261, 21.73], [2.967, 1.691, 19.343], [1.762, 1.508, 23.684], [7.015, 8.502, 23.688], [9.109, 10.579, 18.442], [5.64, 5.002, 22.214], [0.392, 5.004, 22.212], [8.308, 6.751, 23.312], [0.918, 5.052, 20.118], [6.989, 3.222, 19.635], [5.622, 8.248, 13.57], [1.772, 6.928, 19.655], [5.914, 8.474, 20.077], [4.205, 5.001, 23.738], [5.64, 1.5, 22.215], [9.453, 1.504, 23.74], [8.413, 1.64, 20.217], [1.8, 10.252, 21.73], [0.45, 1.312, 19.966], [9.456, 5.003, 23.737], [2.3, 10.707, 14.999], [1.067, 9.76, 17.733], [9.771, 3.256, 21.922], [3.676, 5.412, 15.634], [8.338, 8.296, 19.325], [8.306, 10.251, 23.313], [9.776, 10.256, 21.924], [4.523, 3.251, 21.924], [7.328, 10.227, 19.62], [3.267, 6.693, 18.215], [7.05, 6.753, 21.728], [9.774, 6.753, 21.918], [3.112, 8.556, 19.905], [4.569, 8.394, 18.443], [6.065, 10.156, 18.039], [2.052, 5.848, 16.71], [8.305, 3.253, 23.314], [4.525, 10.25, 21.922], [7.051, 10.247, 21.731], [7.014, 5.005, 23.684], [1.764, 8.502, 23.681], [4.67, 1.371, 18.135], [1.801, 6.75, 21.725], [9.901, 8.605, 18.03], [4.33, 8.515, 16.395], [4.525, 6.75, 21.921], [0.389, 1.506, 22.214], [5.895, 1.383, 20.021], [3.462, 10.148, 18.048], [5.965, 5.039, 20.155], [1.986, 10.266, 19.534], [1.59, 3.257, 19.389], [9.456, 8.501, 23.734], [5.489, 3.248, 18.339], [0.392, 8.502, 22.209], [5.643, 8.5, 22.214], [3.056, 6.75, 23.31], [3.055, 3.252, 23.313], [4.205, 8.5, 23.738], [7.132, 6.645, 19.587], [3.056, 10.249, 23.312], [7.048, 3.251, 21.731], [7.012, 1.501, 23.684], [2.493, 9.331, 16.238], [0.215, 4.777, 11.659], [10.05, 7.416, 14.366], [7.862, 4.038, 13.839], [9.368, 3.071, 15.309], [1.718, 7.569, 15.565], [7.602, 6.474, 13.648], [1.556, 3.459, 14.452], [5.206, 4.933, 17.059], [6.632, 8.589, 15.834], [0.191, 4.941, 16.257], [1.468, 6.802, 12.391], [4.127, 3.743, 12.942], [5.85, 10.492, 11.872], [2.456, 4.214, 17.946], [9.008, 8.3, 16.349], [3.758, 6.258, 13.32], [4.386, 1.962, 16.323], [3.269, 2.099, 14.479]]}, "run_times": ["melt and quench of 2 cells with the learned potential PET-MAD, 64 runs (162 atoms): 1,998 to 7,492 s each on 4 vCPUs (AMD EPYC, Intel Xeon).", "r²SCAN relaxation, 128 runs (162 atoms): 122 to 1,138 s each on 16 vCPUs (AMD EPYC, Intel Xeon).", "HSE06 single point, 4 runs (162 atoms): 464 to 1,174 s each on 16 vCPUs (AMD EPYC, Intel Xeon)."]}